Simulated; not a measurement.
{"formula": "Mg3WN4", "space_group": "Pmn2_1", "property": "surface energy and band edges", "of": {"face": "(0 0 1)", "terminations": ["3 N, with Mg3W at 0.53 Å beneath it as cut", "N, with Mg3W at 1.89 Å beneath it as cut"]}, "method": {"name": "r²SCAN on a slab, with HSE06 for the band edges that are marked so", "program": "dft", "known_error": "We haven't tested such a face's values against measurement."}, "notes": ["The cut breaks 15.3 Mg–N (2.06 to 2.11 Å) bonds per nm², for the two new faces together.", "The slab's two sides differ, so its energy and stress are their means, and any pair of numbers is in the order of the terminations.", "The slab is bare and stoichiometric. A learned potential (PET-OMat) chose its cut and starting positions, from which r²SCAN relaxed it, with its middle held. A reconstruction may have been missed.", "The values leave out spin–orbit coupling.", "The remaining notes are on the crystal's structure and ground state.", "The gap in r²SCAN is typically 20 to 30% too narrow, by our tests."], "caution": "Some of these results are doubtful; see the notes after them.", "values": {"mean_surface_energy_J_per_m2": 1.81, "ionisation_energy_eV": null, "electron_affinity_eV": null, "mean_tensile_surface_stress_averaged_over_directions_N_per_m": -1.1, "outer_atoms_move_out_from_slab_middle_A": [{"N": -0.1}, {"N": -0.13}]}, "structure": {"cell": {"a": 6.734, "b": 5.821, "c": 5.243}, "sites": [["Mg", "2a", 0, 0.1622, 0], ["Mg", "4b", 0.2477, 0.3312, 0.4994], ["W", "2a", 0, 0.8295, 0.4911], ["N", "2a", 0, 0.1361, 0.5978], ["N", "2a", 0, 0.8271, 0.1378], ["N", "4b", 0.2308, 0.6772, 0.5986]], "relaxed_in": "r²SCAN", "starting_structure": "a calculated one from the Open Quantum Materials Database", "slab": {"atoms": 48, "thickness_A": 15.7, "surface_cell": {"a": 5.82, "b": 6.73, "gamma": 90.0}}}, "ground_state": {"method": "r²SCAN", "program": "dft", "energy_above_hull_meV_per_atom": 0, "magnetic_order": "none"}, "notes_on_the_results": {"notes": ["Once relaxed, the slab seems to have an electric field inside, which tilts its levels from one face to the other. So its levels are unreliable, and aren't given as values.", "The slab has a gap of at most 0.2 eV, because its faces have states of their own or charge passes between them. Moments or a larger reconstruction could widen the gap and lower the energy."]}, "run_times": {"this_property": ["The learned potential PET-OMat, first guess at the structure, which DFT may not use (16 atoms): 6 s on 4 vCPUs (AMD EPYC).", "The learned potential PET-OMat, screening and relaxations of candidate slabs, 3 runs (at most 128 atoms): from 1.7 min (1 face) to 8.8 min (13 faces) on 16 vCPUs (AMD EPYC), summing to 12 min.", "r²SCAN relaxation in a fixed cell (32 atoms, 12 k-points, cell with vacuum, 4 steps): 38 s on 4 vCPUs (Intel Xeon 6975P-C).", "r²SCAN relaxation in a fixed cell, 6 runs (cell with vacuum): from 15 s (32 atoms, 9 k-points, 5 steps) to 83 s (48 atoms, 42 k-points, 4 steps) on 16 vCPUs, summing to 4.2 min.", "r²SCAN single point, 10 runs: from 14 s (16 atoms, 60 k-points) to 2.1 min (48 atoms, 12 k-points, cell with vacuum) on 4 vCPUs, summing to 8.0 min.", "r²SCAN single point, 6 runs: from 22 s (32 atoms, 25 k-points, cell with vacuum) to 1.8 min (48 atoms, 90 k-points, cell with vacuum) on 16 vCPUs (AMD EPYC), summing to 5.5 min.", "r²SCAN single point with band energies, 3 runs (bands at 22 k-points, cell with vacuum): from 46 s (48 atoms, 12 k-points) to 2.0 min (48 atoms, 90 k-points) on 16 vCPUs (AMD EPYC), summing to 4.2 min.", "r²SCAN single point with band energies (16 atoms, 36 k-points, bands at 1 k-point): 29 s on 4 vCPUs (Intel Xeon).", "HSE06 single point with band energies (16 atoms, 36 k-points, bands at 8 k-points): 28 s on 16 vCPUs (Intel Xeon).", "HSE06 single point, 3 runs (cell with vacuum): from 2.7 min (32 atoms, 6 k-points) to 12 min (48 atoms, 6 k-points) on 16 vCPUs (AMD EPYC), summing to 24 min.", "Together these used 14 vCPU-hours.", "These runs were for 3 cuts of its faces together."]}}